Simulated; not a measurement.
{"formula": "Na2LiTaSe4", "space_group": "P-42m", "property": "effective masses", "method": {"name": "r²SCAN+rVV10 without spin–orbit coupling or phonons, as the bare bands' conductivity masses, averaged over each edge's carriers at 300 K", "program": "The DFT code and BoltzTraP2 26.3.1", "known_error": "In our tests against HSE06 with spin–orbit coupling, r²SCAN's mean masses were 8% off for the electrons of 12 semiconductors and 13% off for the holes of nine, which were mostly too light."}, "notes": ["A carrier's mass is the harmonic mean over directions.", "The distance to the next band is the least at one k-point, among the states within 0.1 eV of the edge.", "Spin–orbit coupling on its heavy atoms can change the masses markedly.", "The remaining notes are on the crystal's structure and ground state.", "The gap in r²SCAN+rVV10 is typically 20 to 30% too narrow, by our tests."], "values": {"electron_mass_mₑ": 2.0, "electron_masses_by_direction_mₑ": {"in the ab plane": 2.6, "along c": 1.4}, "electron_density_of_states_mass_mₑ": 2.0, "effective_density_of_conduction_states_at_300_K_per_cm3": 7.2e+19, "conduction_bottom_at": "Γ", "distance_to_the_next_conduction_band_eV": 0.01, "hole_mass_mₑ": 2.9, "hole_masses_by_direction_mₑ": {"in the ab plane": 5.1, "along c": 1.6}, "hole_density_of_states_mass_mₑ": 4.3, "effective_density_of_valence_states_at_300_K_per_cm3": 2.2e+20, "valence_top_at": "M", "distance_to_the_next_valence_band_eV": 0.0}, "structure": {"cell": {"a": 7.032, "c": 6.249}, "sites": [["Na", "2e", 0.5, 0, 0], ["Li", "1b", 0.5, 0.5, 0.5], ["Ta", "1d", 0.5, 0.5, 0], ["Se", "4n", 0.305, 0.305, 0.2273]], "relaxed_in": "r²SCAN+rVV10", "starting_structure": "a calculated one from the Open Quantum Materials Database"}, "ground_state": {"method": "r²SCAN+rVV10", "program": "dft", "energy_above_hull_meV_per_atom": 83, "magnetic_order": "none"}, "run_times": {"this_property": ["r²SCAN+rVV10 single point with band energies (8 atoms, 36 k-points, bands at 30 k-points): 16 s on 4 vCPUs (Intel Xeon).", "r²SCAN+rVV10 single point with band energies, 4 runs (8 atoms, 36 k-points): from 10 s (bands at 166 k-points) to 28 s (bands at 320 k-points) on 16 vCPUs, summing to 84 s.", "BoltzTraP2, band interpolation and Boltzmann transport (8 atoms, 5 bands, 410 irreducible k-points): 3 s on 4 vCPUs (AMD EPYC).", "Together these used 24 vCPU-minutes."]}}